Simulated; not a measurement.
{"formula": "RhSbSe", "space_group": "Pca2_1", "property": "band gap", "method": {"name": "HSE06, without phonons or spin–orbit coupling, but for the values that name the coupling", "program": "dft", "known_error": "In our tests on 13 compounds of Ru, Rh or Os without moments, to which it gave under 2.3 eV, HSE06's gap was always wider than the measured one, by 0.35 eV on average."}, "notes": ["HSE06's band edges were sought on its k-mesh, at points where the ground state's bands lie at or near their edges, and where its own levels pointed to a narrower gap. So a place that symmetry doesn't fix is usually taken from those bands, and is only rough.", "The change that spin–orbit coupling makes to the gap is from HSE06 made self-consistent with it.", "Coordinates of k are in the reciprocal axes of the conventional cell."], "values": {"band_gap_eV": 1.17, "gap_type": "indirect", "valence_top_at": "near k = (0.33, 0.33, 0)", "conduction_bottom_at": "Γ", "least_direct_gap_eV": 1.46, "least_direct_gap_at": "near k = (0, 0.22, 0)", "band_gap_with_spin_orbit_eV": 1.15, "least_direct_gap_with_spin_orbit_eV": 1.42}, "structure": {"cell": {"a": 6.228, "b": 6.228, "c": 6.218}, "sites": [["Rh", "4a", 0.0011, 0.2449, 0], ["Sb", "4a", 0.1207, 0.6283, 0.1209], ["Se", "4a", 0.1228, 0.1275, 0.3783]], "relaxed_in": "r²SCAN", "starting_structure": "a calculated one from the Alexandria database"}, "ground_state": {"method": "r²SCAN", "program": "dft", "energy_above_hull_meV_per_atom": 0, "band_gap_eV": 0.82, "band_gap_with_spin_orbit_eV": 0.8, "magnetic_order": "none"}, "run_times": {"this_property": ["HSE06 single point with band energies, 2 runs (12 atoms): 18 s (3×3×3 k-mesh, bands at 1 k-point) and 48 s (54 k-points, bands at 7 k-points) on 16 vCPUs (AMD EPYC).", "HSE06 single point (12 atoms, 54 k-points): 26 s on 16 vCPUs (AMD EPYC).", "HSE06+SOC single point with band energies (12 atoms, 3×3×3 k-mesh, bands at 1 k-point): 83 s on 32 vCPUs (AMD EPYC).", "Together these used 69 vCPU-minutes."]}}